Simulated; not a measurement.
{"series": "The ions of WH₆₋ₙFₙ, in the gas", "what_changes": "the number of H ligands that F replaces, n", "about": "These values are gathered from the members' own records, and the series may have further members that aren't given here. A pair of members is compared in the methods that have both. The methods disagree on it if two put it in opposite orders, each by more than any stated margin, and it's otherwise too close to tell if one is within that margin. Signs are counted likewise. A percentage is null where the mean size is within the margin. Agreement between methods doesn't show that they're right.", "quantities": [{"quantity": "the vertical ionisation energy, in eV", "methods_and_checks": ["Single points in PySCF, in a triple-zeta basis with diffuse functions (quadruple zeta for CCSD(T)), on ωB97X-D3(BJ) structures, with a shared spin–orbit shift and, unless the value is vertical, zero-point energy. A member may never have been made. The check that follows covers only the members that are marked as within it. On 24 measured vertical ionisation energies of transition metals' compounds (d⁰ and d¹⁰ halides and oxides, metallocenes and two carbonyls), ωB97M-V is off by a mean of 0.22 eV (2.3%), which passes the limit of 5% that was set beforehand, as do its trends."], "members": [{"member": "WH6", "ωB97M-V": 10.84, "PBE0-D3(BJ)": 10.75, "r²SCAN-D4": 10.72, "B2GP-PLYP-D3(BJ)": 10.92, "CCSD(T)": 10.92}, {"member": "WH2F4", "ωB97M-V": 11.99, "PBE0-D3(BJ)": 11.78, "r²SCAN-D4": 11.48, "B2GP-PLYP-D3(BJ)": 11.86, "CCSD(T)": 11.98}, {"member": "WHF5", "ωB97M-V": 13.02, "PBE0-D3(BJ)": 12.75, "r²SCAN-D4": 12.42, "B2GP-PLYP-D3(BJ)": 12.79, "CCSD(T)": 12.96}, {"member": "WF6", "note": "CCSD(T) is unsure, since its triples move it by 0.61 eV for this value. In B2GP-PLYP-D3(BJ), WF6⁺ at the neutral's structure slid away from the electronic state that it started in.", "ωB97M-V": 15.59, "PBE0-D3(BJ)": 15.04, "r²SCAN-D4": 14.36, "B2GP-PLYP-D3(BJ)": 15.84, "CCSD(T)": 15.56}], "agreement": {"margin": 0.05, "all methods": {"on_each_member's_sign": {"agree": 4, "disagree": 0}, "on_each_pair's_order": {"agree": 6, "disagree": 0}}, "PBE0-D3(BJ) against ωB97M-V": {"on_each_member's_sign": {"agree": 4, "disagree": 0}, "on_each_pair's_order": {"agree": 6, "disagree": 0}, "mean_difference": -0.28, "mean_absolute_difference_as_percent_of_the_mean_size": 2.2, "mean_absolute_difference_in_changes_between_members_as_percent_of_their_mean_size": 9.4}, "r²SCAN-D4 against ωB97M-V": {"on_each_member's_sign": {"agree": 4, "disagree": 0}, "on_each_pair's_order": {"agree": 6, "disagree": 0}, "mean_difference": -0.615, "mean_absolute_difference_as_percent_of_the_mean_size": 4.8, "mean_absolute_difference_in_changes_between_members_as_percent_of_their_mean_size": 22.4}, "B2GP-PLYP-D3(BJ) against ωB97M-V": {"on_each_member's_sign": {"agree": 4, "disagree": 0}, "on_each_pair's_order": {"agree": 6, "disagree": 0}, "mean_difference": -0.0075, "mean_absolute_difference_as_percent_of_the_mean_size": 1.3, "mean_absolute_difference_in_changes_between_members_as_percent_of_their_mean_size": 10.8}, "CCSD(T) against ωB97M-V": {"on_each_member's_sign": {"agree": 4, "disagree": 0}, "on_each_pair's_order": {"agree": 6, "disagree": 0}, "mean_difference": -0.005, "mean_absolute_difference_as_percent_of_the_mean_size": 0.3, "mean_absolute_difference_in_changes_between_members_as_percent_of_their_mean_size": 2.9}}}, {"quantity": "the adiabatic ionisation energy, in eV", "methods_and_checks": ["Single points in PySCF, in a triple-zeta basis with diffuse functions (quadruple zeta for CCSD(T)), on ωB97X-D3(BJ) structures, with a shared spin–orbit shift and, unless the value is vertical, zero-point energy. A member may never have been made. Each ion has the lowest form that any start reached. Other isomers weren't searched for, and may lie lower. The check that follows covers only the members that are marked as within it. On 23 measured adiabatic ionisation energies of transition metals' compounds (small oxides, carbonyls, Cp compounds and three monofluorides), ωB97M-V is off by a mean of 0.22 eV (2.9%), which passes the limit of 5% that was set beforehand, as do its trends."], "members": [{"member": "WH6", "note": "WH6⁺ has 2 new H–H contacts at a bonding distance (0.89, 0.97 Å). So this value isn't comparable with an intact ion's.", "ωB97M-V": 8.6, "PBE0-D3(BJ)": 8.62, "r²SCAN-D4": 8.7, "B2GP-PLYP-D3(BJ)": 8.66, "CCSD(T)": 8.73}, {"member": "WH2F4", "note": "WH2F4⁺ has 1 new H–H contact at a bonding distance (0.76 Å). So this value isn't comparable with an intact ion's.", "ωB97M-V": 8.76, "PBE0-D3(BJ)": 8.78, "r²SCAN-D4": 8.83, "B2GP-PLYP-D3(BJ)": 8.74, "CCSD(T)": 8.83}, {"member": "WHF5", "note": "WHF5⁺ has 1 stretched or broken W–H bond (2.94 Å) and 1 new F–H contact at a bonding distance (0.94 Å). So this value isn't comparable with an intact ion's.", "ωB97M-V": 8.86, "PBE0-D3(BJ)": 8.96, "r²SCAN-D4": 9.2, "B2GP-PLYP-D3(BJ)": 8.95, "CCSD(T)": 8.92}, {"member": "WF6", "ωB97M-V": 13.79, "PBE0-D3(BJ)": 13.7, "r²SCAN-D4": 13.74, "B2GP-PLYP-D3(BJ)": 13.8, "CCSD(T)": 13.86}], "agreement": {"margin": 0.05, "all methods": {"on_each_member's_sign": {"agree": 4, "disagree": 0}, "on_each_pair's_order": {"agree": 6, "disagree": 0}}, "PBE0-D3(BJ) against ωB97M-V": {"on_each_member's_sign": {"agree": 4, "disagree": 0}, "on_each_pair's_order": {"agree": 6, "disagree": 0}, "mean_difference": 0.0125, "mean_absolute_difference_as_percent_of_the_mean_size": 0.6, "mean_absolute_difference_in_changes_between_members_as_percent_of_their_mean_size": 3.6}, "r²SCAN-D4 against ωB97M-V": {"on_each_member's_sign": {"agree": 4, "disagree": 0}, "on_each_pair's_order": {"agree": 6, "disagree": 0}, "mean_difference": 0.115, "mean_absolute_difference_as_percent_of_the_mean_size": 1.4, "mean_absolute_difference_in_changes_between_members_as_percent_of_their_mean_size": 7.7}, "B2GP-PLYP-D3(BJ) against ωB97M-V": {"on_each_member's_sign": {"agree": 4, "disagree": 0}, "on_each_pair's_order": {"agree": 6, "disagree": 0}, "mean_difference": 0.035, "mean_absolute_difference_as_percent_of_the_mean_size": 0.4, "mean_absolute_difference_in_changes_between_members_as_percent_of_their_mean_size": 2.4}, "CCSD(T) against ωB97M-V": {"on_each_member's_sign": {"agree": 4, "disagree": 0}, "on_each_pair's_order": {"agree": 6, "disagree": 0}, "mean_difference": 0.0825, "mean_absolute_difference_as_percent_of_the_mean_size": 0.8, "mean_absolute_difference_in_changes_between_members_as_percent_of_their_mean_size": 1.3}}}, {"quantity": "the adiabatic electron affinity, in eV", "methods_and_checks": ["Single points in PySCF, in a triple-zeta basis with diffuse functions (quadruple zeta for CCSD(T)), on ωB97X-D3(BJ) structures, with a shared spin–orbit shift and, unless the value is vertical, zero-point energy. A member may never have been made. Each ion has the lowest form that any start reached. Other isomers weren't searched for, and may lie lower. The check that follows covers only the members that are marked as within it. On 36 measured adiabatic electron affinities of transition metals' compounds (mostly oxides and carbonyls, with only two halides), ωB97M-V is off by a mean of 0.20 eV (9.8%), which passes the limit of 12% that was set beforehand, as do its trends."], "members": [{"member": "WH6", "ωB97M-V": 1.58, "PBE0-D3(BJ)": 1.42, "r²SCAN-D4": 1.4, "B2GP-PLYP-D3(BJ)": 1.41, "CCSD(T)": 1.48}, {"member": "WH2F4", "ωB97M-V": 2.65, "PBE0-D3(BJ)": 2.47, "r²SCAN-D4": 2.28, "B2GP-PLYP-D3(BJ)": 2.53, "CCSD(T)": 2.64}, {"member": "WHF5", "ωB97M-V": 3.17, "PBE0-D3(BJ)": 2.92, "r²SCAN-D4": 2.68, "B2GP-PLYP-D3(BJ)": 3.04, "CCSD(T)": 3.16}, {"member": "WF6", "ωB97M-V": 3.2, "PBE0-D3(BJ)": 2.97, "r²SCAN-D4": 2.67, "B2GP-PLYP-D3(BJ)": 3.02, "CCSD(T)": 3.16}], "agreement": {"margin": 0.05, "all methods": {"on_each_member's_sign": {"agree": 4, "disagree": 0}, "on_each_pair's_order": {"agree": 5, "disagree": 0, "too_close_to_tell": 1}}, "PBE0-D3(BJ) against ωB97M-V": {"on_each_member's_sign": {"agree": 4, "disagree": 0}, "on_each_pair's_order": {"agree": 5, "disagree": 0, "too_close_to_tell": 1}, "mean_difference": -0.205, "mean_absolute_difference_as_percent_of_the_mean_size": 7.7, "mean_absolute_difference_in_changes_between_members_as_percent_of_their_mean_size": 5.9}, "r²SCAN-D4 against ωB97M-V": {"on_each_member's_sign": {"agree": 4, "disagree": 0}, "on_each_pair's_order": {"agree": 5, "disagree": 0, "too_close_to_tell": 1}, "mean_difference": -0.393, "mean_absolute_difference_as_percent_of_the_mean_size": 14.8, "mean_absolute_difference_in_changes_between_members_as_percent_of_their_mean_size": 21.7}, "B2GP-PLYP-D3(BJ) against ωB97M-V": {"on_each_member's_sign": {"agree": 4, "disagree": 0}, "on_each_pair's_order": {"agree": 5, "disagree": 0, "too_close_to_tell": 1}, "mean_difference": -0.15, "mean_absolute_difference_as_percent_of_the_mean_size": 5.7, "mean_absolute_difference_in_changes_between_members_as_percent_of_their_mean_size": 4.1}, "CCSD(T) against ωB97M-V": {"on_each_member's_sign": {"agree": 4, "disagree": 0}, "on_each_pair's_order": {"agree": 5, "disagree": 0, "too_close_to_tell": 1}, "mean_difference": -0.04, "mean_absolute_difference_as_percent_of_the_mean_size": 1.5, "mean_absolute_difference_in_changes_between_members_as_percent_of_their_mean_size": 5.6}}}, {"quantity": "the peak of the total cross section for ionisation by electrons, in Å²", "methods_and_checks": ["The binary-encounter-Bethe (BEB) model, on PySCF's Hartree–Fock orbitals with its threshold moved to DFT's ionisation energy, or on G₀W₀'s levels from ωB97X-D3(BJ). Both have core potentials beyond Ne. On 1 measured peak cross section of a transition metal's compound, BEB on Hartree–Fock's levels is off by 0.30 Å² (2.0%), but that is too few to judge."], "members": [{"member": "WH6", "BEB on Hartree–Fock's levels": 8.26, "BEB on G₀W₀'s levels": 8.83}, {"member": "WH2F4", "BEB on Hartree–Fock's levels": 8.0, "BEB on G₀W₀'s levels": 9.73}, {"member": "WHF5", "BEB on Hartree–Fock's levels": 8.27, "BEB on G₀W₀'s levels": 10.2}, {"member": "WF6", "BEB on Hartree–Fock's levels": 8.7, "BEB on G₀W₀'s levels": 10.6}], "agreement": {"BEB on G₀W₀'s levels against BEB on Hartree–Fock's levels": {"on_each_member's_sign": {"agree": 4, "disagree": 0}, "on_each_pair's_order": {"agree": 5, "disagree": 1}, "mean_difference": 1.53, "mean_absolute_difference_as_percent_of_the_mean_size": 18.4, "mean_absolute_difference_in_changes_between_members_as_percent_of_their_mean_size": 201.4}}}, {"quantity": "the mean static electronic polarisability, in Å³", "methods_and_checks": ["ωB97M-V without its VV10 term, in PySCF, with all electrons in x2c-TZVPPall and diffuse functions. The polarisability is the electronic part alone, from the dipole in small static fields. The check that follows covers only the members that are marked as within it. On 16 measured polarisabilities (of hydrides, halides, three metallocenes and OsO4), ωB97M-V is off by a mean of 0.31 Å³ (3.6%), which passes the limit of 6% that was set beforehand, as do its trends."], "members": [{"member": "WH6", "ωB97M-V": 7.26}, {"member": "WH2F4", "ωB97M-V": 6.78}, {"member": "WHF5", "ωB97M-V": 6.85}, {"member": "WF6", "ωB97M-V": 6.86}]}]}